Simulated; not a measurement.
{"formula": "DyZrSb", "space_group": "I4/mmm", "property": "magnetic moments under pressure", "method": {"name": "r²SCAN+rVV10, from cells of slightly less and more volume with the shape and atoms relaxed, at 0 K", "program": "our DFT code", "known_error": "In our tests of r²SCAN on three strongly magnetic metals, the net moment's fall with pressure was within 12% of the measured one in two of them, but three times too small in YFe₂, and in 29 crystals whose d ln m/d ln V was 1 or more, another meta-GGA found no magnetic order in half, and typically differed by a factor of two in the rest; none of those tests used our PAW files with 4f in the core."}, "notes": ["Those differ slightly, which adds to the error of any difference between the runs, and can by itself fail a check.", "The values leave out spin–orbit coupling.", "The remaining notes are on the crystal's structure and ground state.", "Dy is calculated as trivalent, with its 4f electrons held in the core, so their moment and levels are left out. Its PAW file is pslibrary's, regenerated with an added f projector that was set by agreement with VASP."], "caution": "The crystal's structure or ground state is in some doubt; see the notes after the results.", "values": {"log_moment_slope_with_log_volume": 12.5, "hydrostatic_bulk_modulus_GPa": 85.0}, "structure": {"cell": {"a": 4.248, "c": 16.565}, "sites": [["Dy", "4e", 0, 0, 0.1769], ["Zr", "4c", 0, 0.5, 0], ["Sb", "4e", 0, 0, 0.3668]], "relaxed_in": "r²SCAN+rVV10", "starting_structure": "a calculated one from the Materials Project"}, "ground_state": {"method": "r²SCAN+rVV10", "program": "our DFT code", "energy_above_hull_meV_per_atom": 0, "magnetic_order_without_4f_moments": "antiferromagnetic", "kind_of_order_is_decided_in_this_method": false}, "notes_on_the_results": {"notes": ["With 2% less and more volume (steps of 0.02 in ln V), and the shape and atoms relaxed, in the same magnetic order, the pressure changes by +1.77 and −1.63 GPa, which is a bulk modulus of 85.0 GPa. Each 1% of volume changes a by 0.36% and c by 0.27%.", "The integral of the spin density's size, which is 0.10 μB per atom, changes by −25.18% when squeezed and by +24.95% when stretched, so d ln m/d ln V is 12.53.", "The remaining notes are on the crystal's structure and ground state.", "The magnetic order is undecided, since the lowest states are too close to rank with confidence. DFT often gives a metal weak moments, outside its 4f shells, that the real one lacks, so this one's may not be real.", "A further run with spin–orbit coupling ended with markedly other moments than the ground state's, which may or may not be the coupling's doing."]}, "run_times": {"this_property": ["Our DFT code, r²SCAN+rVV10 relaxation in a fixed cell, 5 runs (12 atoms, 288 k-points, spin-polarised): from 94 s (1 step) to 3.3 min (3 steps) on 16 vCPUs (AMD EPYC), summing to 11 min.", "Our DFT code, r²SCAN+rVV10 relaxation in a fixed cell, 2 runs (12 atoms, 288 k-points, spin-polarised, 3 steps): 3.1 to 3.9 min each on 16 vCPUs (AMD EPYC).", "Together these used 4.9 vCPU-hours."]}}